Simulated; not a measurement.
{"formula": "La6Ir3Au2", "space_group": "C2/m", "property": "surface energy and work function", "of": {"face": "(1 3 1)", "termination": "3 La, with Ir3Au2 at 0.14 Å beneath it as cut"}, "method": {"name": "r²SCAN on a slab", "program": "dft", "known_error": "In our r²SCAN tests, work functions were 0.2 eV too low on average and up to 0.7 (37 faces of 16 crystals), and five elements' mean surface energies within 21% of measurement; compounds' are untested."}, "notes": ["The surface stress is rough: in our test on one face of a metal, it went from 0.8 to 1.9 N/m with the mesh and the thickness.", "The cut breaks 5.4 La–Ir (2.85 to 2.92 Å), 3.6 La–Au (3.17 Å) and 0.9 La–La (3.90 Å) bonds per nm², for the two new faces together.", "The slab is bare and stoichiometric. A learned potential (PET-OMat) chose its cut and starting positions, from which r²SCAN relaxed it. A reconstruction may have been missed, and no other thickness was tried.", "The values leave out spin–orbit coupling."], "structure": {"cell": {"a": 7.347, "b": 12.719, "c": 7.575, "beta": 108.67}, "sites": [["La", "4i", 0.2534, 0, 0.7859], ["La", "8j", 0.2334, 0.1711, 0.2151], ["Ir", "2a", 0, 0, 0], ["Ir", "4g", 0, 0.3349, 0], ["Au", "4h", 0, 0.1667, 0.5]], "relaxed_in": "r²SCAN", "starting_structure": "a calculated one from the Alexandria database", "slab": {"atoms": 44, "thickness_A": 12.1, "surface_cell": {"a": 9.67, "b": 12.12, "gamma": 70.4}}}, "values": {"surface_energy_J_per_m2": 0.71, "work_function_eV": 3.01, "tensile_surface_stress_averaged_over_directions_N_per_m": 0.7, "outer_atoms_move_out_from_slab_middle_A": {"La": {"least": -0.19, "greatest": -0.02}}}, "ground_state": {"method": "r²SCAN", "program": "dft", "energy_above_hull_meV_per_atom": 27, "magnetic_order": "none"}, "run_times": {"this_property": ["The learned potential PET-OMat, first guess at the structure, which DFT may not use (11 atoms): 9 s on 4 vCPUs (AMD EPYC).", "The learned potential PET-OMat, screening and relaxations of candidate slabs, 3 runs (at most 112 atoms): from 39 s (1 face) to 2.8 min (17 faces) on 16 vCPUs, summing to 4.2 min.", "r²SCAN relaxation in a fixed cell, 4 runs (cell with vacuum): from 98 s (22 atoms, 25 k-points, 5 steps) to 2.5 min (44 atoms, 15 k-points, 5 steps) on 16 vCPUs (Intel Xeon), summing to 8.2 min.", "r²SCAN single point, 7 runs: from 36 s (11 atoms, 640 k-points) to 3.8 min (44 atoms, 30 k-points, cell with vacuum) on 16 vCPUs, summing to 15 min.", "Together these used 7.4 vCPU-hours.", "These runs were for 4 cuts of its faces together."]}}